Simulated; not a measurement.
{"formula": "Ca4AgZn3", "space_group": "R-3m", "property": "optical response and colour of a metal", "method": {"name": "r²SCAN", "program": "dft", "known_error": "In our tests on 21 metals, its reflectance near 633 nm missed the measured one by 4 percentage points in the median, but by 19 to 28 in copper, TiN and AuAl₂, and in an earlier test by 38 in VN."}, "notes": ["The spectrum is that of independent particles, without local fields or spin–orbit coupling. The free electrons' damping isn't calculated, but taken as 0.1 eV. The transitions between bands are smeared by 0.1 eV, and their lifetimes, which would smooth peaks and dips, are left out.", "A reflectance is a flat surface's at normal incidence, and the colour is that of its mirror reflection in daylight. They and ε are means over polarisations. The film is free-standing and has that mean ε, and the sunlight is AM1.5G. The sphere is far smaller than the wavelength, and a value for a range is a mean over photon energy. The dip is the lowest clear local minimum from 390 to 750 nm, and its place is only rough.", "The lowest plasmon is taken as the first energy at which ε₁ rises through zero with an ε₂ under 2, or under 5 if that zero is sharp. The strongest peak of energy loss can lie far higher."], "values": {"unscreened_plasma_energy_of_free_electrons_eV": 5.19, "polarisation_of_plasmon_and_onset": "none, as they are those of the mean ε", "lowest_plasmon_eV": 7.24, "interband_onset_eV": null, "reflectance_percent": {"450 nm": 48, "550 nm": 45, "633 nm": 51, "650 nm": 60}, "permittivity_at_633_nm": {"ε1": -3.4, "ε2": 4.7}, "dip_in_reflectance": {"wavelength_nm": 600, "reflectance_percent": 45}, "interband_ε2": {"0.5 eV": 56, "0.75 eV": 12, "1 eV": 5.9, "1.25 eV": 4.0, "1.5 eV": 3.4, "2 eV": 5.1, "3 eV": 7.3, "5 eV": 3.8}, "plasmonic_quality_−ε1/ε2_at_633_nm": 0.72, "colour_CIELAB": {"L*": 74, "a*": 2, "b*": -2, "C*": 3}, "sunlight_absorbed_by_an_opaque_piece_percent": 28, "daylight_through_a_10_nm_film_percent": 48, "width_of_hyperbolic_range_eV": 0.0, "absorption_of_a_small_sphere_in_water_um2_per_um3": {"400 to 700 nm": 37, "700 to 1350 nm": 4.7}, "mean_interband_ε2_from_800_to_2500_nm": 11}, "structure": {"cell": {"a": 5.174, "c": 25.398}, "sites": [["Ca", "6c", 0, 0, 0.1255], ["Ca", "6c", 0, 0, 0.3756], ["Ag", "3a", 0, 0, 0], ["Zn", "3b", 0, 0, 0.5], ["Zn", "6c", 0, 0, 0.2484]], "relaxed_in": "r²SCAN", "starting_structure": "a calculated one from the Alexandria database"}, "ground_state": {"method": "r²SCAN", "program": "dft", "energy_above_hull_meV_per_atom": 33, "magnetic_order": "none"}, "notes_on_the_results": {"notes": ["With the transitions between bands, the lowest plasmon lies at 7.24 eV, where the mean ε₁ rises through zero and ε₂, with the free electrons' part, is 1.8. By axis, the lowest plasmons are: 7.25 eV across c and 7.23 eV along c.", "Up to 8 eV, the mean ε₂ of the transitions between bands has local peaks of 8.3 at 2.4 eV, 4.9 at 4.4 eV and 3.0 at 7.6 eV. It is already over 1 at 0.3 eV, the lowest energy that is looked at, so no onset is given. A clear window, in which it stays under 1 just above the plasmon, is looked for only where the plasmon lies under 5 eV.", "Between 0.5 and 5 eV, a small sphere of it in water absorbs with its most prominent peak at 3.68 eV, where its cross-section for each volume is 98 μm² per μm³ and ε is −2.3 + 3.5i. By 5 eV that cross-section has risen further, to 125. The sphere's plasmon needs ε₁ near −3.5 and a small ε₂.", "The remaining notes are on the crystal's structure and ground state.", "Another structure of this formula, one from Alexandria in space group Pmm2, lies 25 meV per atom below the crystal."]}, "run_times": {"this_property": ["r²SCAN single point with independent-particle optics (8 atoms, 338 k-points, 169-point k-mesh for the optics, 124 bands, k·p interpolation between the k-points): 61 s on 4 vCPUs (Intel Xeon)."]}}